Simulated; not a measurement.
{"formula": "CoGaAlS4", "space_group": "P4_122", "property": "magnetic ground state among collinear orders", "method": {"name": "r²SCAN", "program": "dft", "known_error": "On insulators without a U in our tests, it told rightly whether a magnet has a net moment or is an antiferromagnet in 124 of 135, missed measured ordered moments by 0.4 μB on average, and gave an order to 9 of 22 that really have none. Its competing phases and elements may have used any of our builds. Put on one zero, their energies agreed within 0.13 meV per atom in nine of ten, but about one magnetic run in fifty ended in another state."}, "notes": ["The moments are spins alone, and a site's is that within a sphere whose radius is about 0.4 of its atom's shortest bond.", "A label such as S2 counts that element's sites, in the structure's order."], "caution": "Some of these results are doubtful; see the notes after them.", "structure": {"cell": {"a": 7.082, "c": 9.965}, "sites": [["Co", "4a", 0, 0.2443, 0], ["Ga", "4c", 0.2531, 0.2531, 0.375], ["Al", "4b", 0.5, 0.244, 0], ["S", "8d", 0.0138, 0.2531, 0.7565], ["S", "8d", 0.2529, 0.479, 0.9909]], "relaxed_in": "r²SCAN", "starting_structure": "a calculated one from the Open Quantum Materials Database"}, "values": {"magnetic_order": "antiferromagnetic", "kind_of_order_is_decided_in_this_method": true, "net_moment_μB_per_formula_unit": 0.0, "site_moments_μB": {"Co": [2.42, -2.42], "S2": [0.03, -0.03]}, "list_of_orders": [{"order": "the ground state's order (spins opposed in all of the Co–Co pairs at 3.49 Å and 1/3 at 6.15 Å)", "energy_meV_per_magnetic_atom": -31}, {"order": "spins opposed in half of the Co–Co pairs at 3.49 Å and 1/3 at 6.15 Å", "energy_meV_per_magnetic_atom": -27}, {"order": "spins opposed in all of the Co–Co pairs at 3.49 Å and 2/3 at 6.15 Å", "energy_meV_per_magnetic_atom": -21}, {"order": "spins opposed in none of the Co–Co pairs at 3.49 Å and all at 6.15 Å", "energy_meV_per_magnetic_atom": -15.8}, {"order": "parallel spins", "energy_meV_per_magnetic_atom": 0}]}, "ground_state": {"method": "r²SCAN", "program": "dft", "energy_above_hull_meV_per_atom": 45}, "notes_on_the_results": {"notes": ["By their coarse meshes of k-points, the list's energies can be several meV off.", "Spins are opposed in all of the Co–Co pairs at 3.49 Å.", "This is the lowest state found from 20 collinear starts. The list's distances and energies, per Co, are from rougher runs with fewer k-points, on one structure close to the final one. With the two compared states relaxed and with the full k-points, this state lies 29 meV per Co below parallel spins. The list leaves out further states, from −14.4 up.", "Without a U, the gap in r²SCAN of a compound with moments on an open d shell can be several times too narrow."]}}